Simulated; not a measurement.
{"formula": "ZnPdGaO4", "space_group": "C2/m", "property": "electronic permittivity and Born charges", "method": {"name": "HSE06 perturbation theory, with the ions held, on the structure from r²SCAN, in its magnetic order", "program": "dft", "known_error": "In our tests of HSE06 on 15 magnetic insulators, beside four in which it gave no value or didn't finish, the electronic permittivity was typically 6% from the measured one, and no crystal's mean error was much over 10%, except in two compounds of Eu, whose values were 20 and 51% too high, but no tested crystal had a moment on a 4d or 5d metal."}, "notes": ["HSE06, or a U, can also open a gap in a crystal that is really a metal, and an insulator's response then doesn't apply to it.", "The indices and the reflectance, at normal incidence, hold well below the gap and above the vibrations, and the polarisability is by Clausius and Mossotti's relation. A single permittivity is a mean over directions, and the single index and the reflectance follow from the mean electronic permittivity. The principal indices are listed lowest first, and the birefringence is their spread.", "Tensors have x along a and y in the plane of a and b, and a Born tensor is that of the atom at its site's listed position, with a row for each direction of the field. An element's sites are numbered in the structure's order.", "The structure's stability wasn't tested in HSE06.", "The remaining notes are on the crystal's structure and ground state.", "Without a U, r²SCAN can turn an insulating oxide or halide with moments into a metal.", "r²SCAN can give a metal moments that are too large, or that the real one lacks, and can choose the wrong order."], "caution": "Some of these results are doubtful; see the notes after them.", "structure": {"cell": {"a": 10.256, "b": 6.074, "c": 6.03, "beta": 125.04}, "sites": [["Zn", "4i", 0.3789, 0, 0.6223], ["Pd", "4e", 0.25, 0.25, 0], ["Ga", "2a", 0, 0, 0], ["Ga", "2c", 0, 0, 0.5], ["O", "4i", 0.2276, 0, 0.7138], ["O", "4i", 0.236, 0, 0.2144], ["O", "8j", 0.0091, 0.2236, 0.7611]], "relaxed_in": "r²SCAN", "starting_structure": "a calculated one from the Alexandria database"}, "values": {"electronic_permittivity": 5.36, "refractive_index": 2.32, "principal_refractive_indices": [2.237, 2.315, 2.392], "birefringence": 0.154, "reflectance_below_the_gap": 0.157, "electronic_polarisability_Å3_per_formula_unit": 10.9, "electronic_permittivity_tensor": [[5.04, 0, 0.1], [0, 5.72, 0], [0.1, 0, 5.33]], "born_charges_e": [{"site": "Zn", "mean": 2.44, "tensor": [[2.59, 0, -0.04], [0, 2.13, 0], [-0.15, 0, 2.59]]}, {"site": "Pd", "mean": 2.47, "tensor": [[2.26, 0.59, 0.25], [0.72, 3.08, 0.39], [0.29, 0.16, 2.06]]}, {"site": "Ga1", "mean": 3.26, "tensor": [[4.59, 0, -0.77], [0, 3.06, 0], [-0.34, 0, 2.12]]}, {"site": "Ga2", "mean": 3.19, "tensor": [[2.06, 0, 0.58], [0, 2.9, 0], [0.43, 0, 4.6]]}, {"site": "O1", "mean": -2.19, "tensor": [[-2.13, 0, 0.16], [0, -2.12, 0], [0.29, 0, -2.31]]}, {"site": "O2", "mean": -1.95, "tensor": [[-1.7, 0, 0.43], [0, -2.27, 0], [0.3, 0, -1.88]]}, {"site": "O3", "mean": -2.0, "tensor": [[-2.18, 0.09, -0.35], [-0.06, -1.9, -0.06], [-0.39, 0.01, -1.91]]}]}, "ground_state": {"method": "r²SCAN", "program": "dft", "energy_above_hull_meV_per_atom": 84, "magnetic_order": "antiferromagnetic"}, "notes_on_the_results": {"notes": ["The crystal has no gap in r²SCAN, and a separate run found one of 1.22 eV in HSE06.", "Where the gap without exact exchange is narrow or closed, as it is here, HSE06's electronic permittivity can be far off.", "The remaining notes are on the crystal's structure and ground state.", "The crystal's relaxation began in space group Imma with 14 atoms in the primitive cell, and didn't keep that symmetry."]}, "run_times": {"this_property": ["HSE06 single point (28 atoms, 30 k-points, spin-polarised): 94 s on 16 vCPUs (Intel Xeon).", "HSE06 DFPT permittivity and Born charges with their ground state (28 atoms, 30 k-points, further k-points of its own for the field's response, spin-polarised): 15 min on 32 vCPUs (Intel Xeon).", "Together these used 8.2 vCPU-hours."]}}